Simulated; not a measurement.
{"formula": "Li2Sn(BO3)2", "space_group": "P-3", "property": "spin–orbit splittings at the band edges", "method": {"name": "r²SCAN with spin–orbit coupling", "program": "dft", "known_error": "In our tests on 11 semiconductors with no atom heavier than tellurium, r²SCAN's split-off energies were typically 5% under the measured ones (in Carrier and Wei, arXiv:cond-mat/0403409), while its gaps are usually too narrow, and its spin splittings have had only one test against measurement (Sakano et al., arXiv:1205.3005)."}, "notes": ["The bands, and so the gap, were made self-consistent with spin–orbit coupling, with no atom moved.", "The crystal has an inversion, which with time reversal keeps every level twofold, so no band's spins are split.", "Coordinates of k are in the reciprocal axes of the conventional cell.", "The remaining notes are on the crystal's structure and ground state.", "The gap in r²SCAN+rVV10 is typically 20 to 30% too narrow, by our tests."], "structure": {"cell": {"a": 4.822, "c": 5.608}, "sites": [["Li", "2d", "1/3", "2/3", 0.3206], ["Sn", "1a", 0, 0, 0], ["B", "2d", "1/3", "2/3", 0.793], ["O", "6g", 0.0582, 0.3729, 0.7852]], "relaxed_in": "r²SCAN+rVV10", "starting_structure": "a calculated one from the Alexandria database"}, "values": {"r²SCAN_gap_without_the_coupling_eV": 4.59, "r²SCAN_gap_with_the_coupling_eV": 4.59, "valence_top_at": "near k = (0.56, −0.44, 0.02)", "conduction_bottom_at": "Γ", "valence_spin_splitting_meV": 0, "valence_spin_splitting_coefficient_α_eV_Å": 0, "conduction_spin_splitting_meV": 0, "conduction_spin_splitting_coefficient_α_eV_Å": 0}, "ground_state": {"method": "r²SCAN+rVV10", "program": "dft", "energy_above_hull_meV_per_atom": 72, "magnetic_order": "none"}, "notes_on_the_results": {"notes": ["Without the coupling, neither edge is a threefold level that lies clear of the other bands, so no split-off energy is given."]}, "run_times": {"this_property": ["r²SCAN single point, 2 runs (11 atoms): 3 s (81 k-points) and 10 s (375 k-points) on 4 vCPUs (Intel Xeon).", "r²SCAN single point with band energies, 2 runs (11 atoms, 81 k-points): 6 s (bands at 26 k-points) and 10 s (bands at 105 k-points) on 4 vCPUs (Intel Xeon).", "r²SCAN+SOC single point with band energies (11 atoms, 81 k-points, with a search for the band edges over many further k-points): 8 s on 16 vCPUs (Intel Xeon).", "Together these used 4.1 vCPU-minutes."]}}